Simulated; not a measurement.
{"formula": "YAuGeS3", "space_group": "Pnma", "property": "phonon spectrum", "method": {"name": "harmonic phonons by finite displacements in r²SCAN", "program": "The DFT code for the forces and phonopy 4.13 for the interpolation, with our own scripts for the force constants and sums", "known_error": "In our tests of r²SCAN on insulators without moments, the highest optical frequency at Γ, without any longitudinal shift, was typically 1.3% from the measured one (91 crystals) and the entropy at 298 K 1.2% (62), with nine in ten within about 6 and 4%, but one soft polar mode was 30% too low."}, "notes": ["The force constants are from frozen waves at 8 distinct wavevectors, on a superlattice that is at least 7 Å across.", "The LO–TO splitting is from Born charges and ε∞ found by perturbation theory with r²SCAN.", "The optical frequencies at Γ are without the shift of the longitudinal modes.", "The sums over the modes are given whether or not the crystal survives to each temperature, and leave out anharmonicity and thermal expansion.", "An instability between the calculated wavevectors could be missed, as could a weak one to a uniform strain.", "The Debye temperature is that of a Debye spectrum with the same mean frequency, and can lie far from the usual one, which rests on the sound waves.", "The dispersion's lines are in the reciprocal axes of the conventional cell, and run from Γ up to the wave that doubles the primitive cell. A point with * is interpolated, which is least sure for the lowest branches, and can make a real mode imaginary. At ζ = 0 the longitudinal modes have their shift for that direction. On a superlattice under 10 Å across, a low mode with * can be off by half or more, as one was in our test of HfVGe. Here the interpolation may well make the lowest modes too soft.", "A negative frequency is an imaginary one.", "Wavevectors q are in the reciprocal axes of the conventional cell.", "The values leave out spin–orbit coupling."], "caution": "Some of these results are doubtful; see the notes after them.", "structure": {"cell": {"a": 11.264, "b": 3.964, "c": 12.101}, "sites": [["Y", "4c", 0.0036, 0.25, 0.1646], ["Au", "4c", 0.3082, 0.25, 0.9108], ["Ge", "4c", 0.1787, 0.25, 0.5865], ["S", "4c", 0.1062, 0.25, 0.9535], ["S", "4c", 0.2558, 0.25, 0.2049], ["S", "4c", 0.4898, 0.25, 0.8228]], "relaxed_in": "r²SCAN", "starting_structure": "a calculated one from the Open Quantum Materials Database"}, "values": {"has_imaginary_modes": false, "highest_frequency_cm-1": 380, "optical_frequencies_at_gamma_cm-1": [30, 30, 31, 33, 40, 41, 42, 47, 50, 51, 55, 60, 66, 67, 72, 72, 72, 73, 74, 75, 77, 85, 91, 102, 105, 113, 117, 121, 125, 130, 131, 134, 148, 153, 156, 159, 160, 188, 194, 200, 201, 203, 203, 205, 213, 225, 228, 229, 234, 236, 241, 241, 244, 248, 262, 268, 271, 294, 299, 307, 308, 336, 342, 366, 368, 372, 373, 373, 377], "highest_longitudinal_frequency_at_gamma_cm-1": 380, "frequencies_at_zone_boundary_cm-1": {"q = (0, 0, 1/2)": [21, 21, 21, 21, 33, 33, 39, 39, 44, 44, 48, 48, 49, 49, 59, 59, 64, 64, 72, 72, 73, 73, 79, 79, 92, 92, 105, 105, 109, 109, 125, 125, 140, 140, 141, 141, 144, 144, 164, 164, 191, 191, 200, 200, 202, 202, 210, 210, 226, 226, 232, 232, 239, 239, 245, 245, 252, 252, 286, 286, 300, 300, 312, 312, 340, 340, 366, 366, 373, 373, 375, 375], "q = (1/2, 0, 0)": [25, 25, 25, 25, 31, 31, 37, 37, 48, 48, 53, 53, 53, 53, 57, 57, 63, 63, 73, 73, 74, 74, 83, 83, 86, 86, 99, 99, 108, 108, 125, 125, 132, 132, 145, 145, 150, 150, 168, 168, 194, 194, 198, 198, 198, 198, 216, 216, 227, 227, 231, 231, 236, 236, 252, 252, 255, 255, 267, 267, 302, 302, 305, 305, 343, 343, 369, 369, 371, 371, 379, 379], "q = (1/2, 0, 1/2)": [27, 27, 30, 30, 35, 35, 39, 39, 40, 40, 48, 48, 52, 52, 59, 59, 65, 65, 70, 70, 73, 73, 87, 87, 91, 91, 99, 99, 109, 109, 116, 116, 141, 141, 143, 143, 152, 152, 164, 164, 194, 194, 198, 198, 200, 200, 209, 209, 228, 228, 231, 231, 239, 239, 246, 246, 256, 256, 280, 280, 300, 300, 306, 306, 342, 342, 369, 369, 371, 371, 377, 377], "q = (1/2, 1/2, 0)": [30, 30, 30, 30, 53, 53, 53, 53, 60, 60, 60, 60, 76, 76, 76, 76, 88, 88, 88, 88, 103, 103, 103, 103, 111, 111, 111, 111, 123, 123, 123, 123, 164, 164, 164, 164, 180, 180, 180, 180, 196, 196, 196, 196, 203, 203, 203, 203, 232, 232, 232, 232, 241, 241, 241, 241, 259, 259, 259, 259, 284, 284, 284, 284, 352, 352, 352, 352, 370, 370, 370, 370], "q = (1/2, 1/2, 1/2)": [31, 31, 31, 31, 53, 53, 53, 53, 62, 62, 62, 62, 74, 74, 74, 74, 87, 87, 87, 87, 104, 104, 104, 104, 111, 111, 111, 111, 123, 123, 123, 123, 160, 160, 160, 160, 182, 182, 182, 182, 191, 191, 191, 191, 206, 206, 206, 206, 232, 232, 232, 232, 242, 242, 242, 242, 258, 258, 258, 258, 284, 284, 284, 284, 352, 352, 352, 352, 370, 370, 370, 370], "q = (0, 1/2, 0)": [33, 33, 34, 34, 52, 52, 55, 55, 57, 57, 66, 66, 71, 71, 74, 74, 85, 85, 94, 94, 99, 99, 101, 101, 106, 106, 111, 111, 123, 123, 127, 127, 161, 161, 164, 164, 176, 176, 186, 186, 195, 195, 198, 198, 200, 200, 208, 208, 227, 227, 232, 232, 244, 244, 246, 246, 250, 250, 263, 263, 281, 281, 285, 285, 352, 352, 353, 353, 369, 369, 371, 371], "q = (0, 1/2, 1/2)": [33, 33, 34, 34, 53, 53, 54, 54, 57, 57, 60, 60, 70, 70, 82, 82, 86, 86, 92, 92, 99, 99, 101, 101, 106, 106, 114, 114, 118, 118, 130, 130, 155, 155, 163, 163, 184, 184, 186, 186, 190, 190, 192, 192, 200, 200, 212, 212, 228, 228, 233, 233, 242, 242, 246, 246, 256, 256, 258, 258, 282, 282, 285, 285, 352, 352, 352, 352, 369, 369, 371, 371]}, "dispersion_cm-1": {"(ζ, 0, 0)": {"ζ = 0": [0, 0, 0, 30, 30, 31, 33, 40, 41, 42, 47, 50, 52, 55, 60, 66, 67, 72, 72, 72, 73, 74, 75, 77, 85, 91, 102, 105, 113, 117, 125, 129, 131, 133, 135, 148, 153, 156, 159, 160, 188, 194, 200, 201, 203, 203, 213, 220, 225, 228, 229, 234, 236, 241, 244, 248, 249, 262, 268, 272, 294, 299, 307, 312, 342, 345, 366, 368, 373, 373, 377, 380], "ζ = 1/4*": [12, 13, 30, 31, 31, 31, 36, 37, 38, 39, 48, 52, 54, 54, 61, 62, 65, 68, 70, 72, 73, 75, 76, 79, 84, 95, 101, 105, 105, 112, 126, 128, 132, 133, 136, 148, 152, 152, 163, 165, 190, 195, 198, 199, 201, 201, 214, 218, 226, 229, 229, 233, 235, 238, 248, 250, 251, 260, 267, 270, 297, 300, 305, 310, 342, 345, 367, 369, 372, 373, 378, 380], "ζ = 1/2": [25, 25, 25, 25, 31, 31, 37, 37, 48, 48, 53, 53, 53, 53, 57, 57, 63, 63, 73, 73, 74, 74, 83, 83, 86, 86, 99, 99, 108, 108, 125, 125, 132, 132, 145, 145, 150, 150, 168, 168, 194, 194, 198, 198, 198, 198, 216, 216, 227, 227, 231, 231, 236, 236, 252, 252, 255, 255, 267, 267, 302, 302, 305, 305, 343, 343, 369, 369, 371, 371, 379, 379]}, "(0, ζ, 0)": {"ζ = 0": [0, 0, 0, 30, 30, 31, 33, 41, 42, 42, 47, 50, 51, 55, 60, 67, 72, 72, 72, 73, 74, 75, 77, 81, 85, 91, 102, 105, 113, 117, 121, 125, 130, 131, 148, 153, 156, 159, 160, 177, 194, 194, 200, 201, 203, 203, 205, 213, 225, 228, 229, 236, 241, 241, 244, 248, 262, 268, 271, 276, 294, 299, 307, 308, 336, 342, 366, 368, 372, 373, 373, 377], "ζ = 1/4*": [-12, 31, 33, 33, 34, 36, 38, 44, 47, 53, 55, 67, 68, 70, 74, 76, 79, 84, 84, 85, 92, 96, 98, 99, 106, 106, 110, 112, 120, 126, 130, 134, 137, 144, 148, 153, 165, 167, 177, 183, 188, 192, 197, 198, 210, 214, 220, 221, 222, 223, 224, 228, 238, 240, 241, 241, 262, 263, 266, 268, 286, 291, 292, 293, 340, 342, 362, 363, 371, 371, 371, 373], "ζ = 1/2": [33, 33, 34, 34, 52, 52, 55, 55, 57, 57, 66, 66, 71, 71, 74, 74, 85, 85, 94, 94, 99, 99, 101, 101, 106, 106, 111, 111, 123, 123, 127, 127, 161, 161, 164, 164, 176, 176, 186, 186, 195, 195, 198, 198, 200, 200, 208, 208, 227, 227, 232, 232, 244, 244, 246, 246, 250, 250, 263, 263, 281, 281, 285, 285, 352, 352, 353, 353, 369, 369, 371, 371]}, "(0, 0, ζ)": {"ζ = 0": [0, 0, 0, 30, 31, 33, 33, 40, 41, 42, 47, 50, 51, 55, 60, 66, 67, 72, 72, 72, 73, 74, 75, 77, 85, 91, 103, 105, 113, 117, 121, 130, 130, 131, 133, 148, 153, 157, 159, 160, 188, 194, 200, 201, 203, 203, 205, 213, 225, 228, 229, 234, 236, 241, 244, 245, 248, 262, 271, 293, 299, 307, 308, 311, 336, 343, 366, 368, 372, 373, 373, 377], "ζ = 1/4*": [11, 12, 21, 27, 29, 32, 33, 41, 43, 43, 45, 50, 51, 52, 62, 64, 64, 66, 70, 73, 73, 74, 76, 80, 88, 92, 102, 106, 111, 113, 122, 128, 134, 134, 137, 145, 150, 151, 162, 163, 189, 193, 198, 201, 203, 203, 206, 212, 225, 227, 231, 233, 237, 241, 244, 247, 247, 258, 277, 291, 299, 303, 311, 311, 337, 342, 366, 367, 373, 373, 373, 376], "ζ = 1/2": [21, 21, 21, 21, 33, 33, 39, 39, 44, 44, 48, 48, 49, 49, 59, 59, 64, 64, 72, 72, 73, 73, 79, 79, 92, 92, 105, 105, 109, 109, 125, 125, 140, 140, 141, 141, 144, 144, 164, 164, 191, 191, 200, 200, 202, 202, 210, 210, 226, 226, 232, 232, 239, 239, 245, 245, 252, 252, 286, 286, 300, 300, 312, 312, 340, 340, 366, 366, 373, 373, 375, 375]}}, "density_of_states": {"bin_width_cm-1": 20, "percent_of_modes": [1, 7, 9, 9, 8, 8, 4, 5, 4, 7, 6, 7, 6, 3, 5, 1, 1, 3, 7]}, "mean_frequency_cm-1": 170, "mean_frequency_by_element_cm-1": {"Y": 134, "Au": 69, "Ge": 121, "S": 233}, "debye_temperature_of_the_mean_frequency_K": 327, "widest_gap_cm-1": 24, "branch_groups": [{"branches": 64, "range_cm-1": [0, 312], "kinetic_energy_percent": {"S": 45, "Ge": 19, "Y": 19, "Au": 18}}, {"branches": 8, "range_cm-1": [336, 380], "kinetic_energy_percent": {"S": 92}}], "zero_point_energy_meV_per_atom": 31.7, "vibrational_free_energy_meV_per_atom": {"50 K": 30, "100 K": 25, "200 K": 3, "298 K": -30, "600 K": -173, "1000 K": -423}, "vibrational_entropy_J_per_K_mol_atoms": {"50 K": 6.2, "100 K": 14.6, "200 K": 27.6, "298 K": 36.5, "600 K": 53.3, "1000 K": 65.9}, "isochoric_heat_capacity_J_per_K_mol_atoms": {"50 K": 8.7, "100 K": 15.6, "200 K": 21.4, "298 K": 23.2, "600 K": 24.5, "1000 K": 24.8}, "isochoric_specific_heat_at_298_K_J_per_g_K": 0.306, "mean_on_site_force_constant_N_per_m": {"Y": 121, "Au": 109, "Ge": 81, "S": 117}, "rms_displacement_along_one_axis_at_298_K_Å": null, "rms_displacement_along_one_axis_at_0_K_Å": null, "rms_displacement_by_axis_at_298_K_Å": null}, "ground_state": {"method": "r²SCAN", "program": "dft", "energy_above_hull_meV_per_atom": 113, "magnetic_order": "none"}, "notes_on_the_results": {"notes": ["No mode is imaginary at the wavevectors that were calculated. Between them the interpolation dips to 23i cm⁻¹ in a few modes, which is probably its own error. Calculated directly at q = (0, 1/5, 0), where it gave 21i, the lowest mode is 25 cm⁻¹.", "The zone's boundary is listed only where a wave doubles the cell. The softest mode there has 45% of its kinetic energy on Au, 19% on Y, 19% on S and 17% on Ge, and moves the atoms mostly along a.", "The displacements are unsettled and may be far off, and the sums at 50 to 200 K are less sure than the rest, since they rest on the longest waves, which the interpolation makes too soft.", "The remaining notes are on the crystal's structure and ground state.", "In r²SCAN, a gap as narrow as this crystal's is often half the real one, or less."]}, "run_times": {"this_property": ["r²SCAN single point, 109 runs: from 18 s (24 atoms, 96 k-points) to 9.2 min (120 atoms, 24 k-points) on 16 vCPUs, summing to 3.5 h.", "r²SCAN DFPT permittivity and Born charges with their ground state (24 atoms, 84 k-points, further k-points of its own for the field's response): 3.8 min on 16 vCPUs (Intel Xeon).", "phonopy, phonon spectrum and thermal properties from given force constants (24 atoms): 5 s on 4 vCPUs (AMD EPYC).", "phonopy, phonon density of states from given force constants (24 atoms): 3 s on 4 vCPUs (AMD EPYC).", "phonopy, phonon dispersion from given force constants (24 atoms): 3 s on 4 vCPUs (AMD EPYC).", "Together these used 56 vCPU-hours."]}}